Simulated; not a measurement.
{"material": "amorphous Sn₀.₆Nb₀.₄O₂.₂ on monolayer WS₂", "family": "amorphous insulators on monolayer channels", "design": {"channel": "WS2", "host": "Sn", "guest": "Nb", "share": 0.4, "nitrogen": 0}, "what": "one cell of amorphous Sn₀.₆Nb₀.₄O₂.₂", "formula": "Nb14Sn21O77", "method": "Quenched from the melt with the learned potential PET-MAD, which also gave the vibrations, and relaxed with its cell in r²SCAN (our DFT code). The gap with vibrations is from one snapshot, so its difference from the gap at rest is noisy. A gap is at Γ. It passes over one filled level for every 20 anions, and up to as many empty ones that are spread over fewer than ten atoms. The optical permittivity is from r²SCAN in VASP.", "check_against_measurements": {"summary": "This method failed its check, against 20 barriers for holes by photoemission on MoS₂ and WS₂ of one or more layers. A change of insulator was 1.31 eV off (root mean square), where 0.5 was allowed and predicting no change gives 1.28. The values were 1.0 eV off, and the worst, one each of TiO₂ and ZnO, 2.5 eV. Three changes of channel on silica were 0.95 eV off, against 0.57. Six conduction edges by internal photoemission were from 0.4 eV too low to 1.4 eV too high. These figures are from before hydrogen was tethered to the anions in the melt. The channel's gap, which the barrier for electrons subtracts, is unchecked, as are the density, the permittivity and the bonds.", "properties": {}}, "caveats": ["By our own rule, a cell is partly crystallised if its cations' strongest Bragg peak is over half a perfect crystal's. Glassy ones have 0.15 to 0.4 of it, and some lie between.", "The hybrid's gaps of these glasses can miss those of real films by about 2 eV either way. Silica's is 9.9 eV against a measured 8.9 (Afanas'ev and Stesmans, 2000)."], "quench_ps": 15.0, "partly_crystallised": false, "density_g_cm3": 4.973, "optical_permittivity_zz": 3.886, "gap_ev": {"r2scan": 2.885, "hse06": 3.946, "dielectric_dependent_pbe0": 4.764, "dielectric_dependent_pbe0_with_vibrations": 4.582}, "cations": {"Nb": {"anions_around": 5.5, "median_bond_angstrom": 1.952}, "Sn": {"anions_around": 5.429, "median_bond_angstrom": 2.036}}, "largest_force_left_ev_angstrom": 0.317, "structure_from_learned_potential": {"lattice_angstrom": [[12.006, 0.0, 0.0], [0.0, 12.006, 0.0], [0.0, 0.0, 12.006]], "sites_fractional": [["O", 0.5822, 0.9397, 0.2674], ["Nb", 0.9929, 0.6536, 0.4147], ["O", 0.8112, 0.1734, 0.6386], ["Sn", 0.3967, 0.8474, 0.4865], ["O", 0.886, 0.2716, 0.8505], ["O", 0.9446, 0.6512, 0.924], ["O", 0.7044, 0.0639, 0.4471], ["Sn", 0.7922, 0.7482, 0.0887], ["O", 0.7282, 0.735, 0.9351], ["O", 0.8533, 0.9652, 0.2602], ["Sn", 0.4422, 0.5772, 0.464], ["O", 0.0833, 0.4334, 0.8278], ["O", 0.0342, 0.369, 0.2521], ["O", 0.5648, 0.4799, 0.3722], ["O", 0.7883, 0.4093, 0.2696], ["O", 0.3136, 0.5089, 0.1107], ["O", 0.0663, 0.5545, 0.1311], ["O", 0.0876, 0.9974, 0.3312], ["O", 0.4086, 0.0849, 0.2837], ["Sn", 0.3757, 0.2415, 0.3335], ["O", 0.8462, 0.5893, 0.11], ["O", 0.4362, 0.8114, 0.1459], ["O", 0.6671, 0.3092, 0.7997], ["Sn", 0.0559, 0.2078, 0.2677], ["O", 0.6369, 0.0465, 0.8974], ["Sn", 0.5965, 0.3977, 0.9404], ["O", 0.5193, 0.2525, 0.9458], ["O", 0.5029, 0.514, 0.0215], ["O", 0.6876, 0.4102, 0.5992], ["O", 0.9833, 0.5849, 0.5472], ["O", 0.4978, 0.1952, 0.4479], ["Sn", 0.4792, 0.4811, 0.1918], ["Sn", 0.3636, 0.5233, 0.9389], ["Nb", 0.6903, 0.9071, 0.8733], ["O", 0.8856, 0.349, 0.0806], ["O", 0.2704, 0.3341, 0.4185], ["Sn", 0.6943, 0.6967, 0.5765], ["Sn", 0.0515, 0.7036, 0.0473], ["O", 0.2932, 0.8019, 0.7426], ["Nb", 0.4469, 0.1065, 0.5872], ["Nb", 0.3127, 0.8249, 0.0542], ["O", 0.4937, 0.9896, 0.4715], ["O", 0.9997, 0.1278, 0.1356], ["O", 0.3059, 0.1573, 0.551], ["O", 0.2863, 0.879, 0.372], ["O", 0.8749, 0.4944, 0.7495], ["Nb", 0.5611, 0.7752, 0.2491], ["O", 0.4878, 0.2547, 0.6725], ["O", 0.945, 0.8176, 0.1049], ["Sn", 0.2577, 0.0053, 0.2756], ["Nb", 0.9477, 0.9673, 0.3816], ["O", 0.406, 0.4441, 0.5568], ["O", 0.6019, 0.0723, 0.6648], ["O", 0.5585, 0.8526, 0.8081], ["Nb", 0.1763, 0.3176, 0.8559], ["Nb", 0.2097, 0.6964, 0.8115], ["O", 0.2036, 0.2531, 0.7185], ["Sn", 0.7434, 0.0063, 0.6025], ["Sn", 0.805, 0.3374, 0.7143], ["O", 0.4996, 0.4705, 0.8157], ["Nb", 0.5836, 0.0696, 0.3514], ["O", 0.9479, 0.3392, 0.6234], ["O", 0.3014, 0.3664, 0.926], ["O", 0.9066, 0.0265, 0.5272], ["O", 0.7158, 0.768, 0.2301], ["O", 0.7924, 0.1595, 0.0773], ["O", 0.7647, 0.6872, 0.7242], ["O", 0.1951, 0.7277, 0.1424], ["O", 0.7272, 0.501, 0.9113], ["O", 0.3303, 0.6906, 0.9556], ["Sn", 0.5279, 0.4202, 0.6612], ["Nb", 0.8122, 0.6109, 0.8518], ["O", 0.7739, 0.6076, 0.4627], ["O", 0.7827, 0.937, 0.7556], ["O", 0.6324, 0.3898, 0.1069], ["O", 0.5514, 0.6296, 0.2006], ["O", 0.5613, 0.601, 0.5893], ["Sn", 0.5574, 0.1705, 0.8101], ["O", 0.9249, 0.0593, 0.9482], ["Nb", 0.9083, 0.2138, 0.5154], ["Nb", 0.2035, 0.2951, 0.5538], ["O", 0.9231, 0.5664, 0.3135], ["Nb", 0.9348, 0.2112, 0.9792], ["O", 0.1348, 0.6298, 0.3593], ["Sn", 0.406, 0.9183, 0.7843], ["O", 0.5189, 0.7487, 0.3984], ["O", 0.1423, 0.781, 0.9332], ["O", 0.2366, 0.9442, 0.1267], ["O", 0.4359, 0.3271, 0.2135], ["Sn", 0.732, 0.2817, 0.1706], ["O", 0.7046, 0.8535, 0.542], ["O", 0.0922, 0.2354, 0.9613], ["Sn", 0.2206, 0.583, 0.2241], ["O", 0.7548, 0.9115, 0.0367], ["O", 0.3598, 0.9179, 0.9416], ["O", 0.0764, 0.2269, 0.4954], ["O", 0.6406, 0.1842, 0.2629], ["O", 0.8123, 0.3116, 0.452], ["O", 0.216, 0.1708, 0.2743], ["O", 0.3801, 0.9484, 0.6211], ["Nb", 0.9239, 0.4705, 0.1805], ["O", 0.958, 0.8108, 0.4148], ["O", 0.2771, 0.5561, 0.8013], ["Sn", 0.0305, 0.4976, 0.6808], ["O", 0.363, 0.5552, 0.3134], ["O", 0.3487, 0.698, 0.5293], ["O", 0.4162, 0.084, 0.7681], ["Sn", 0.7199, 0.4533, 0.4278], ["O", 0.9315, 0.151, 0.3617], ["O", 0.1578, 0.4359, 0.5938], ["Sn", 0.8763, 0.0076, 0.1018], ["O", 0.0875, 0.6505, 0.7301]]}, "structure_after_r2scan": {"lattice_angstrom": [[11.905, -0.339, -0.155], [-0.339, 11.819, -0.201], [-0.155, -0.201, 11.943]], "sites_fractional": [["O", 0.5668, 0.9059, 0.2851], ["Nb", 0.951, 0.6403, 0.4089], ["O", 0.8175, 0.1837, 0.6287], ["Sn", 0.399, 0.8384, 0.4985], ["O", 0.8909, 0.2783, 0.8525], ["O", 0.9576, 0.6587, 0.9231], ["O", 0.7086, 0.0672, 0.4438], ["Sn", 0.7963, 0.7752, 0.0868], ["O", 0.7683, 0.7754, 0.9182], ["O", 0.8436, 0.9643, 0.2623], ["Sn", 0.4218, 0.5683, 0.4748], ["O", 0.101, 0.4442, 0.8191], ["O", 0.0874, 0.3911, 0.2825], ["O", 0.5508, 0.4438, 0.4447], ["O", 0.7249, 0.3891, 0.2545], ["O", 0.2685, 0.4624, 0.122], ["O", 0.0179, 0.5565, 0.141], ["O", 0.0886, 0.977, 0.3392], ["O", 0.4103, 0.0682, 0.2793], ["Sn", 0.3955, 0.2301, 0.3241], ["O", 0.8118, 0.6063, 0.095], ["O", 0.4356, 0.7543, 0.1538], ["O", 0.6793, 0.3192, 0.8055], ["Sn", 0.0763, 0.2279, 0.2812], ["O", 0.6497, 0.0688, 0.9093], ["Sn", 0.6157, 0.4262, 0.9276], ["O", 0.5529, 0.2688, 0.9751], ["O", 0.4919, 0.5028, 0.0197], ["O", 0.7084, 0.4101, 0.5982], ["O", 0.9622, 0.58, 0.5441], ["O", 0.5119, 0.1901, 0.4445], ["Sn", 0.423, 0.4828, 0.1803], ["Sn", 0.3831, 0.5204, 0.8887], ["Nb", 0.7082, 0.9302, 0.8758], ["O", 0.9331, 0.3614, 0.0799], ["O", 0.299, 0.3335, 0.4011], ["Sn", 0.684, 0.7026, 0.5688], ["Sn", 0.0517, 0.7011, 0.0617], ["O", 0.283, 0.8242, 0.7593], ["Nb", 0.4496, 0.1086, 0.5892], ["Nb", 0.3108, 0.799, 0.0647], ["O", 0.4883, 0.9875, 0.4737], ["O", 0.9994, 0.1519, 0.1445], ["O", 0.3154, 0.1624, 0.5469], ["O", 0.2855, 0.8692, 0.3865], ["O", 0.8854, 0.5006, 0.7518], ["Nb", 0.5571, 0.7407, 0.2599], ["O", 0.4984, 0.258, 0.6734], ["O", 0.9552, 0.8165, 0.123], ["Sn", 0.2527, 0.9913, 0.2891], ["Nb", 0.9446, 0.96, 0.3838], ["O", 0.3803, 0.4385, 0.5807], ["O", 0.6071, 0.0819, 0.6704], ["O", 0.5711, 0.8653, 0.8138], ["Nb", 0.1766, 0.3174, 0.841], ["Nb", 0.2133, 0.6991, 0.8148], ["O", 0.2053, 0.2672, 0.6971], ["Sn", 0.7449, 0.0173, 0.6022], ["Sn", 0.8172, 0.3393, 0.7135], ["O", 0.5104, 0.4636, 0.798], ["Nb", 0.5818, 0.0508, 0.3505], ["O", 0.9664, 0.3404, 0.6284], ["O", 0.3118, 0.3663, 0.906], ["O", 0.911, 0.0304, 0.5269], ["O", 0.705, 0.7538, 0.2204], ["O", 0.7815, 0.1948, 0.0897], ["O", 0.7952, 0.7082, 0.6959], ["O", 0.1992, 0.6897, 0.1504], ["O", 0.7099, 0.5571, 0.8776], ["O", 0.3223, 0.6605, 0.9532], ["Sn", 0.5413, 0.4196, 0.6302], ["Nb", 0.8308, 0.6383, 0.829], ["O", 0.7561, 0.6129, 0.4495], ["O", 0.7931, 0.961, 0.7543], ["O", 0.7191, 0.4061, 0.0557], ["O", 0.5521, 0.58, 0.2374], ["O", 0.5535, 0.6007, 0.6075], ["Sn", 0.5719, 0.1804, 0.8181], ["O", 0.9001, 0.0683, 0.9657], ["Nb", 0.9232, 0.2196, 0.5065], ["Nb", 0.2317, 0.3237, 0.5437], ["O", 0.8806, 0.522, 0.3139], ["Nb", 0.9421, 0.2252, 0.9841], ["O", 0.0917, 0.6293, 0.3555], ["Sn", 0.4168, 0.9267, 0.8045], ["O", 0.5173, 0.7259, 0.4182], ["O", 0.1618, 0.7775, 0.955], ["O", 0.2454, 0.9172, 0.1407], ["O", 0.4758, 0.3246, 0.2081], ["Sn", 0.643, 0.2734, 0.1348], ["O", 0.6845, 0.8629, 0.5446], ["O", 0.0977, 0.2255, 0.9411], ["Sn", 0.169, 0.5351, 0.2349], ["O", 0.739, 0.9302, 0.0551], ["O", 0.3837, 0.8927, 0.9628], ["O", 0.0941, 0.2476, 0.478], ["O", 0.6183, 0.1461, 0.234], ["O", 0.8357, 0.3205, 0.4413], ["O", 0.2251, 0.1589, 0.2719], ["O", 0.3968, 0.9481, 0.6359], ["Nb", 0.8553, 0.4749, 0.155], ["O", 0.9281, 0.8025, 0.4134], ["O", 0.2943, 0.5761, 0.7619], ["Sn", 0.0383, 0.5023, 0.6699], ["O", 0.3384, 0.5466, 0.3223], ["O", 0.3392, 0.6919, 0.5464], ["O", 0.4223, 0.0946, 0.7916], ["Sn", 0.7199, 0.4431, 0.4185], ["O", 0.9471, 0.1466, 0.3591], ["O", 0.163, 0.4565, 0.5713], ["Sn", 0.8485, 0.0524, 0.1255], ["O", 0.0849, 0.6599, 0.7291]]}, "run_times": ["r²SCAN and HSE06 on the channel in our DFT code, 2 runs (3 to 12 atoms): 22 to 28 s each on 16 vCPUs (AMD EPYC, Intel Xeon).", "melt, quench and vibrations of the glass with PET-MAD, 6 runs (112 atoms): 1,135 to 2,497 s each on 4 vCPUs (AMD EPYC, Intel Xeon).", "r²SCAN relaxation of the glass in our DFT code, 6 runs (112 atoms): 429 to 969 s each on 16 vCPUs (AMD EPYC, Intel Xeon).", "levels of the glass in our DFT code, once with HSE06 and twice with dielectric-dependent PBE0, 6 runs (112 atoms): 413 to 642 s each on 16 vCPUs (AMD EPYC).", "melt and quench of the film with PET-MAD, 16 runs (124 atoms): 778 to 4,489 s each on 4 vCPUs (AMD EPYC, Intel Xeon).", "relaxation of the sheet on the film with PET-MAD and D3, 16 runs (160 atoms): 489 to 1,109 s each on 4 vCPUs (AMD EPYC).", "r²SCAN+rVV10 relaxation of the stack in our DFT code, 16 runs (160 atoms): 60 to 154 s each on 16 vCPUs (AMD EPYC, Intel Xeon)."]}